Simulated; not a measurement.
{"property": "adsorption energy", "adsorbate": "GeCl4", "adsorbate_name": "germanium tetrachloride", "adsorbate_formula": "Cl4Ge", "surface": "bare cubic TaN(100), distorted", "series": ["Adsorption of the compounds MCl4 on bare cubic TaN(100), distorted, changing the central atom M"], "definition": "The energy of the slab with one adsorbate, less those of the relaxed clean slab and the free adsorbate, so that a negative one means binding. It has no zero-point, thermal or spin–orbit term.", "method": "Plane-wave PAW DFT, with a dipole correction and Gaussian smearing of 0.2 eV, extrapolated to none. r²SCAN+rVV10 relaxed the slabs at a cutoff of 570 eV with a Γ-centred 3×3 mesh. rev-vdW-DF2 and vdW-DF2 each relaxed the lowest structure and its references again, with no search of its own (so a looser form may be lower in it) and with the slab scaled to its own lattice, at 510 eV (570 for vdW-DF2). The free adsorbate is in a box, at Γ with 0.01 eV of smearing. The DFT code's cutoffs are the middle of a smooth edge, and its single points have its search for lower electronic states. The slab's runs have no spin.", "slab": "The slab was cut from the bulk crystal, with 3 atomic layers. The lowest is held at the bulk's places. The best arrangements from annealing with the learned potential PET-MAD-S were at most 0.01 eV lower in DFT. Its cell has 48 Ta and 48 N, and one adsorbate on one side, which is 0.65 per nm².", "search": "The learned potential PET-MAD with D3 and another learned potential proposed poses from 208 starts and 48 further moves. DFT took a few steps in 10 trials, and went on to relax 3. The search was for the whole molecule, and didn't look for its reactions, whose products may lie much lower. Starts were put in contact, so a barrier may lie between the gas and a structure here.", "known_errors": "Against 5 measured energies of small molecules on RuO₂, IrO₂ and TiN, r²SCAN+rVV10 failed our check. It missed them by 0.47 eV on average (41% of their mean), mostly binding too strongly. The other methods' errors in the energies were 31% in rev-vdW-DF2, 17% in vdW-DF2 and 36% in RPBE. None of those adsorbates had Cl or Ge. Against the RPA on its own structures, on Cu, Ru, Mo and TiN, r²SCAN+rVV10 bound molecules more strongly by 0.42 eV on average (44%, in 38 cases), and atoms and radicals by 0.45 eV (12%, in 17). rev-vdW-DF2 did so by 21% and 13%. In 70 random cases, two searches that were at least as thorough as this one differed by over 0.05 eV in five (by up to 1.2 eV, or about 50%), and in a sixth only one of them found a minimum with the molecule whole. So a lower structure is missed in a few per cent or more. In 25 cases, 1.3 to 2 times the area moved the energy by 0.02 eV on average (1%), and 0.19 at most. On ten metallic faces two more held layers moved CO's and O's energies by 0.06 eV on average (2%), and by 0.13 at most. ", "notes": ["Real cubic TaN has vacancies. This perfect, thin slab distorts, which lifts one top N in four and lowers the energy by about 0.17 eV for each top Ta. That pattern is this cell's, not a measured one, and an adsorbate can change it.", "The energies here count from a higher, metastable form."], "doubts": ["Some of these results are doubtful; see the notes after them."], "adsorption_energy_eV": {"r²SCAN+rVV10": -6.35, "rev-vdW-DF2": -5.88, "vdW-DF2": null}, "why_null": {"vdW-DF2": "It didn't keep this form in that functional. It is split into Ge (bonded to the surface's N) and 4 × Cl (bonded to the surface's Ta). Within the adsorbate 4 Ge–Cl bonds opened."}, "agreement": "The 2 functionals agree on the sign. They span 0.47 eV, or 7% of r²SCAN+rVV10's value.", "lower_product_from_another_start": {"about": "So in r²SCAN+rVV10 the whole adsorbate is at best metastable. The barrier to this wasn't calculated and may be high, and other products may lie lower.", "binding": "It is split into Cl2Ge (bonded to the surface's Ta) and 2 × Cl (bonded to the surface's Ta). Within the adsorbate 2 Ge–Cl bonds opened.", "energy_from_the_same_zero_eV": {"r²SCAN+rVV10": -6.59, "rev-vdW-DF2": -6.28, "vdW-DF2": null}, "why_null": {"vdW-DF2": "It didn't keep this form in that functional. It is split into Ge (bonded to the surface's Ta) and 4 × Cl (bonded to the surface's Ta). Within the adsorbate 4 Ge–Cl bonds opened."}}, "in_r²SCAN+rVV10": {"geometry": {"about": "A bond here is a distance within 0.4 Å of the sum of two covalent radii, or 0.3 Å with H.", "binding": "4 of its Cl are each bonded to 1 Ta of the surface; its Ge is bonded to 1 N of the surface.", "bonds_to_the_surface": {"adsorbate Cl (which had bonds to 1 Ge) to surface Ta (which had 5 N among its neighbours)": {"ang": [2.48, 2.48, 2.48, 2.48], "bond_index_ICOBI": [0.55, 0.55, 0.55, 0.55]}, "adsorbate Ge (which had bonds to 4 Cl) to surface N (which had bonds to 5 Ta)": {"ang": [1.99], "bond_index_ICOBI": [0.71]}}, "height_of_its_lowest_Cl_over_the_outermost_N_ang": 1.8, "its_most_changed_bonds_free_and_adsorbed_ang": {"Ge–Cl": [[2.114, 2.649], [2.115, 2.649], [2.115, 2.642], [2.115, 2.642]]}, "largest_move_in_the_slab_but_for_H_ang": {"N": 0.37}, "shortest_distance_to_its_periodic_images_ang": 8.68}, "parts_of_the_energy_eV": {"straining_the_slab": 0.9, "straining_the_adsorbate": 5.92, "joining_the_two_in_those_shapes": -13.17}, "rVV10's_term_within_the_whole_eV": -0.67, "bader_charges_e": {"net_on_the_adsorbate's_atoms": -1.44, "at_its_closest_bonds_before_and_after": {"adsorbate Cl (which had bonds to 1 Ge)": [-0.49, -0.65], "surface Ta (which had 5 N among its neighbours)": [1.81, 1.9], "adsorbate Ge (which had bonds to 4 Cl)": [1.98, 1.16], "surface N (which had bonds to 5 Ta)": [-1.67, -1.62]}}, "dipole_of_the_free_adsorbate_debye": 0.0, "work_function_clean_and_covered_eV": [3.35, 4.2], "d_band_centre_of_the_clean_site_from_the_fermi_level_eV": {"Ta": 0.54}, "vibrations": {"about": "Harmonic and unscaled. The slab is fixed but for atoms bonded to the adsorbate (unless 6.5 or more times as heavy as their partner), so some modes are partly the slab's. The zero-point change is with all of it fixed. The adsorbed list has only modes with over 12% of their kinetic energy on the adsorbate, so it may lack the Ge–N stretching against the surface, in which mostly the slab's lighter atom moves. Modes against the surface are rough, and those under 100 cm⁻¹ aren't listed.", "free_per_cm": [450, 448, 448, 387, 168, 168, 168, 123, 123], "adsorbed_per_cm": [273, 263, 262, 259, 213, 190, 182, 163, 161, 159, 155, 155, 143, 142, 137, 115, 112, 112, 109, 102], "change_of_zero_point_energy_on_adsorption_eV": 0.0}, "structure": {"about": "In Å, from the slab's nearest atom, with z along the outward normal.", "cell_ang": [[12.409, 0.0, 0.0], [0.0, 12.409, 0.0], [0.0, 0.0, 26.0]], "adsorbate": ["Ge 0.01 0.00 1.99", "Cl 1.88 1.80 1.52", "Cl -1.85 1.83 1.52", "Cl 1.88 -1.80 1.52", "Cl -1.85 -1.84 1.52"], "nearest_atoms_of_the_slab": ["N 0.00 0.00 0.00", "Ta -1.44 -1.46 -0.90", "Ta -1.44 1.46 -0.90", "Ta 1.45 -1.45 -0.89", "Ta 1.45 1.45 -0.89", "N 3.11 -3.12 -0.99", "N 3.11 3.12 -0.99", "N -3.09 -3.12 -1.01", "N -3.09 3.12 -1.01", "N 0.02 3.13 -0.84", "N 0.02 -3.13 -0.84", "N 3.13 0.00 -0.97", "N -3.16 0.00 -0.95", "Ta 4.77 -1.66 -1.04", "Ta 4.77 1.66 -1.04"]}}, "as_the_other_functionals_relaxed_it": {"rev-vdW-DF2": {"lattice_longer_by_percent": 0.4, "bond_from_its_Cl_to_Ta_ang": 2.48}}, "orbital_levels_from_the_vacuum_eV": {"about": "An empty level within 1.2 eV of the vacuum is left out.", "r²SCAN+rVV10": {"free_adsorbate": {"highest_filled": -8.57, "lowest_empty": -3.28}}}, "notes_on_the_results": {"doubts": ["It counts as whole, but has 4 Ge–Cl bonds stretched by over 18%, and so has gone part of the way to a reaction."]}, "runs_below": "They are those on the slab with its adsorbate, and any that ran out of memory. The references' had like inputs, and are left out with their warnings. The first steps were stopped after six on purpose, which the DFT code can call a failure.", "run_times": ["run in the DFT code that needed more memory, 17 runs: 126 to 1,229 s each on 8 vCPUs (AMD EPYC, Intel Xeon).", "relaxations with a learned potential, and not DFT (101 atoms): 36 s on one shared H100.", "search for poses with the learned potential PET-MAD-S 1.6.0 and D3 (101 atoms): 600 s on 16 vCPUs (AMD EPYC).", "r²SCAN+rVV10 first steps from several poses in the DFT code, 3 runs (101 atoms): 1,221 to 6,874 s each on 16 vCPUs (AMD EPYC, Intel Xeon).", "r²SCAN+rVV10 relaxation, 3 runs (101 atoms): 672 to 1,654 s each on 16 vCPUs (Intel Xeon).", "r²SCAN+rVV10 forces at displaced structures, for vibrations, in the DFT code (101 atoms): 11,734 s on 16 vCPUs (Intel Xeon).", "r²SCAN+rVV10 single point, 2 runs (101 atoms): 764 to 902 s each on 16 vCPUs (AMD EPYC, Intel Xeon).", "rev-vdW-DF2 relaxation, 2 runs (101 atoms): 615 to 752 s each on 16 vCPUs (Intel Xeon).", "rev-vdW-DF2 single point, 2 runs (101 atoms): 132 to 168 s each on 16 vCPUs (AMD EPYC, Intel Xeon).", "vdW-DF2 relaxation, 2 runs (101 atoms): 572 to 872 s each on 16 vCPUs (Intel Xeon).", "vdW-DF2 single point, 2 runs (101 atoms): 300 to 408 s each on 16 vCPUs (Intel Xeon)."]}